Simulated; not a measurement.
{"conductor": "Al (fcc)", "space_group": "Fm-3m (225)", "shape": "a free-standing (111) film", "atoms_in_the_bare_cut's_repeat": "Al3", "nominal_thickness_nm_at_r²SCAN's_lattice": 0.69, "series": ["The (111) films of Al (fcc)", "Conductors' bare films of about 0.7 nm in thickness"], "about": "The ballistic conductance counts the channels that are open along the current, with the atoms at rest. It's the most that this perfect periodic structure could pass, with ideal contacts, and isn't a resistivity: a real line conducts far less once it's longer than a mean free path, and roughness can scatter its surface's states most.", "method": "Plane-wave PAW DFT in VASP, in r²SCAN, PBEsol and RPBE, at 450 eV, with the datasets Al, about 15 Å of vacuum and no dipole correction. The structure is r²SCAN's, and in PBEsol and RPBE it's scaled evenly to that method's own bulk volume, without being relaxed again. The self-consistent run, which gives the work function, has a Gaussian smearing of 0.06 eV, and k-points that span 96 Å or more. In its fixed potential we took the bands and their slopes at 966 k-points in r²SCAN, on a mesh that is 4 times as fine near the Fermi level. Our own script then continued each level linearly across its cell of that mesh, found the chemical potential at 300 K, and averaged the number of open channels over the electrons' energies. The bulk's values are calculated likewise, along the same direction. The nominal thickness is that of a layer that holds the conductor's atoms at the bulk's mean volume for an atom. The excess energy is at 0 K, over as much of the bulk crystal as its atoms make. 1 fΩ m² is 10⁻¹⁵ Ω m², and one quantum is 77.5 µS.", "structure_found_by": "It's a flat cut through the crystal. It keeps r²SCAN's bulk lattice along its plane, in the shortest repeat. PBEsol relaxed all its atoms, both as cut and from a shaken start with no symmetry. The shaken one ended no lower, to within 4 meV, so r²SCAN then relaxed the other. Longer repeats and other packings weren't searched, so it needn't be the lowest form, and a real film might reconstruct or break up. r²SCAN's relaxation has 0.1 eV of smearing, and k-points that span 40 Å or more. With those it also tried a start with parallel moments and one with mixed signs. No moment of 0.1 μB stayed that lowers the cell by 3 meV, so the final runs start with no spin.", "tests": "Our sums gave free electrons' exact conductance within 1% in one, two and three dimensions, but they can miscount at a node or a small gap, usually upwards, unless the mesh there is very fine. Several metals' bulk conductances are within about 1% of those that a second code, our DFT code, gave by another method, and CoSi's and CuAl2's within 3%. A finer mesh moved most tested bulks' by at most about 1%. In seven films, of Cu, Ru, Mo, NiAl, MoP, CoSi and NbAs, a cutoff of 600 eV, 5 Å more vacuum, denser k-points or a finer mesh for the bands moved r²SCAN's conductance by at most 1.1%, its excess energy by 0.4% and its work function by 0.03 eV (0.7%). ", "lab_check": "The conductance hasn't been checked against measurements. The work functions missed our check, on 24 clean faces of ten elements, in films of 1.5 nm or more, against Derry, Kern and Worth's recommended values (as arXiv:1902.07811 quotes them). On average r²SCAN's were 0.28 eV (5.9%) off, PBEsol's 0.20 eV (4.2%) and RPBE's 0.41 eV (8.7%), mostly too low, where our mark was 5%. Their changes between faces were 38 to 43% off, against a mark of 35%, though about 89% had the right sign.", "results": {"r²SCAN": {"ballistic_conductance_along": {"[10-1]": {"in_quanta_of_2e2_over_h_per_nm_of_width": 10.9, "per_area_of_the_cross_section_per_fOhm_m2": 1.22, "the_bulk's_per_fOhm_m2": 1.37, "over_the_bulk's": 0.89, "quanta_with_the_chemical_potential_shifted_by_eV": {"-0.2": 10.0, "-0.1": 10.6, "+0.1": 10.8, "+0.2": 11.6}, "conductivity_over_the_bulk's_if_all_states_had_one_lifetime": 0.724}, "[1-21]": {"in_quanta_of_2e2_over_h_per_nm_of_width": 11.4, "per_area_of_the_cross_section_per_fOhm_m2": 1.27, "the_bulk's_per_fOhm_m2": 1.42, "over_the_bulk's": 0.895, "quanta_with_the_chemical_potential_shifted_by_eV": {"-0.2": 10.3, "-0.1": 11.0, "+0.1": 11.2, "+0.2": 12.1}, "conductivity_over_the_bulk's_if_all_states_had_one_lifetime": 0.724}}, "density_of_states_at_the_chemical_potential_per_eV_and_atom_of_the_conductor": 0.39, "the_bulk's_density_of_states": 0.375, "work_function_eV": 3.88, "excess_energy_eV_per_atom": 0.256, "excess_energy_per_nominal_surface_J_m2": 0.89}, "PBEsol": {"lengths_scaled_by": 1.0072, "ballistic_conductance_along": {"[10-1]": {"in_quanta_of_2e2_over_h_per_nm_of_width": 11.6, "per_area_of_the_cross_section_per_fOhm_m2": 1.29, "the_bulk's_per_fOhm_m2": 1.46, "over_the_bulk's": 0.889, "quanta_with_the_chemical_potential_shifted_by_eV": {"-0.2": 10.1, "-0.1": 11.3, "+0.1": 11.3, "+0.2": 11.2}, "conductivity_over_the_bulk's_if_all_states_had_one_lifetime": 0.725}, "[1-21]": {"in_quanta_of_2e2_over_h_per_nm_of_width": 12.0, "per_area_of_the_cross_section_per_fOhm_m2": 1.34, "the_bulk's_per_fOhm_m2": 1.5, "over_the_bulk's": 0.895, "quanta_with_the_chemical_potential_shifted_by_eV": {"-0.2": 10.3, "-0.1": 11.6, "+0.1": 11.7, "+0.2": 11.5}, "conductivity_over_the_bulk's_if_all_states_had_one_lifetime": 0.725}}, "density_of_states_at_the_chemical_potential_per_eV_and_atom_of_the_conductor": 0.433, "the_bulk's_density_of_states": 0.405, "work_function_eV": 3.91, "excess_energy_eV_per_atom": 0.272, "excess_energy_per_nominal_surface_J_m2": 0.94}, "RPBE": {"lengths_scaled_by": 1.0187, "ballistic_conductance_along": {"[10-1]": {"in_quanta_of_2e2_over_h_per_nm_of_width": 11.6, "per_area_of_the_cross_section_per_fOhm_m2": 1.27, "the_bulk's_per_fOhm_m2": 1.44, "over_the_bulk's": 0.884, "quanta_with_the_chemical_potential_shifted_by_eV": {"-0.2": 10.1, "-0.1": 11.3, "+0.1": 10.8, "+0.2": 10.4}, "conductivity_over_the_bulk's_if_all_states_had_one_lifetime": 0.719}, "[1-21]": {"in_quanta_of_2e2_over_h_per_nm_of_width": 12.0, "per_area_of_the_cross_section_per_fOhm_m2": 1.32, "the_bulk's_per_fOhm_m2": 1.48, "over_the_bulk's": 0.889, "quanta_with_the_chemical_potential_shifted_by_eV": {"-0.2": 10.2, "-0.1": 11.6, "+0.1": 11.2, "+0.2": 10.7}, "conductivity_over_the_bulk's_if_all_states_had_one_lifetime": 0.719}}, "density_of_states_at_the_chemical_potential_per_eV_and_atom_of_the_conductor": 0.441, "the_bulk's_density_of_states": 0.411, "work_function_eV": 3.82, "excess_energy_eV_per_atom": 0.212, "excess_energy_per_nominal_surface_J_m2": 0.71}}, "agreement_on_the_conductance_per_area": {"[10-1]": {"range_across_methods_as_percent_of_their_mean": 6, "it_is": "below the bulk's in every method"}, "[1-21]": {"range_across_methods_as_percent_of_their_mean": 5, "it_is": "below the bulk's in every method"}}, "inside_the_film": {"about": "In r²SCAN. The shares of the conductance along [10-1] weigh each state by its projections on the atoms' spheres, which favour d orbitals.", "layers": 3, "spacings_of_the_top_layers_in_the_bulk_and_here_A": [[2.303, 2.287], [2.303, 2.287]], "percent_of_the_conductance_by_layer_from_the_top": [["Al", 34.1], ["Al", 31.8], ["Al", 34.1]]}, "structure_in_r²SCAN": {"repeat_A": [[2.8202, 0.0, 0.0], [1.4101, 2.4424, 0.0]], "currents'_directions": {"[10-1]": [1.0, 0.0, 0.0], "[1-21]": [0.0, -1.0, 0.0]}, "atoms_A": [["Al", 2.82, 1.628, 7.513], ["Al", 1.41, 0.814, 9.8], ["Al", 0.0, 0.0, 12.087]]}, "run_times": ["r²SCAN relaxation of a bulk crystal, in VASP, 2 runs (1 atoms): 12 to 28 s each on 16 vCPUs (AMD EPYC).", "r²SCAN bands of a bulk crystal, in VASP (1 atoms): 173 s on 16 vCPUs (AMD EPYC).", "PBEsol relaxation of a bulk crystal, in VASP, 2 runs (1 atoms): 6 to 7 s each on 16 vCPUs (AMD EPYC).", "PBEsol bands of a bulk crystal, in VASP (1 atoms): 65 s on 16 vCPUs (AMD EPYC).", "RPBE relaxation of a bulk crystal, in VASP, 2 runs (1 atoms): 6 to 8 s each on 16 vCPUs (AMD EPYC).", "RPBE bands of a bulk crystal, in VASP (1 atoms): 56 s on 16 vCPUs (AMD EPYC).", "PBEsol relaxation of a film, in VASP, 2 runs (3 atoms): 11 to 38 s each on 16 vCPUs (AMD EPYC, Intel Xeon).", "r²SCAN relaxation of a film, in VASP (3 atoms): 45 s on 16 vCPUs (AMD EPYC).", "r²SCAN single point of a film, in VASP, 2 runs (3 atoms): 41 to 51 s each on 16 vCPUs (AMD EPYC, Intel Xeon).", "r²SCAN bands of a film, in VASP (3 atoms): 410 s on 16 vCPUs (Intel Xeon).", "r²SCAN single point of a bulk crystal, in VASP (1 atoms): 369 s on 16 vCPUs (Intel Xeon).", "PBEsol bands of a film, in VASP (3 atoms): 186 s on 16 vCPUs (AMD EPYC).", "PBEsol single point of a bulk crystal, in VASP (1 atoms): 59 s on 16 vCPUs (AMD EPYC).", "RPBE bands of a film, in VASP (3 atoms): 134 s on 16 vCPUs (AMD EPYC).", "RPBE single point of a bulk crystal, in VASP (1 atoms): 100 s on 16 vCPUs (Intel Xeon)."]}